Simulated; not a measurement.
{"material": "Pm-3m Pd₃Sn(111) on R-3m Ti₅Al₂C₃(0001)", "family": "joints between two conductors", "design": {"substrate": "Ti5Al2C3", "film": "Pd3Sn", "fit": 1}, "method": "One abrupt interface between two stoichiometric slabs in vacuum, at 0 K, with the film strained to the substrate. Indices are on the axes of each space group's standard setting. Each crystal was relaxed beforehand in r²SCAN+rVV10 in VASP. The learned potential PET-MAD ranked its faces and endings, and with D3 chose the arrangement, and but for magnetic metals and some other magnets set the film's thinning and inner displacements and each slab's far face, which DFT holds as they are. r²SCAN+rVV10 in our DFT code (PAW, 480 eV, dipole correction) relaxed up to 6 Å on each side of the interface, and the same atoms of each slab alone, for up to three pairs of endings. The values are those of the pair with the highest work of separation less the cost of its two cuts, which is the potential's less what the bare slabs gain in DFT.", "check_against_measurements": {"summary": "The works were compared with published values for 30 pairs. The 6 pairs of solid elements, whose values rest on estimated surface energies, were 0.27 J/m² off (root mean square), but the 24 of a metal on a carbide, nitride or boride, mostly measured as liquid drops and then raised by 28% (the median by which the solid metals' calculated surface energies exceed their liquids' measured surface tensions), were 1.3 J/m² too high on average, and their differences hardly beat predicting none (1.15 against 1.26 J/m²). The work functions of 41 faces, nearly all of elements, were 0.31 eV off, and 0.11 eV too low on average. Works between other compounds, and the distance, are unchecked. About a fifth of the library was added after this comparison: most of its magnets, ordered alloys and semimetals, every crystal of over 24 atoms, and those with Pr, Nd or a noble gas.", "properties": {"work of separation": {"bar": "missed, with an error in a change of 1.18 J/m², against a bar of 0.45 and 1.44 for predicting no change", "least_change_taken_as_resolved": "1.45 J/m²"}, "contact potential": {"bar": "missed, with an error in a change of 0.41 eV, against a bar of 0.30 and 0.82 for predicting no change", "least_change_taken_as_resolved": "0.45 eV"}}}, "warnings": ["Nothing tests whether the two crystals would react, or whether this interface could be grown. Other faces, endings or oxygen contents can give very different values."], "substrate": {"formula": "Ti5Al2C3", "space_group": "R-3m", "lattice_lengths_A": [3.061, 3.061, 48.44], "face": "(0001)", "cells_in_the_ending": 1, "outer_planes_before_relaxing": "Ti, C at 1.1 Å, Ti at 2.4 Å", "bare_work_function_eV": 4.83}, "film": {"formula": "Pd3Sn", "space_group": "Pm-3m", "lattice_lengths_A": [3.993, 3.993, 3.993], "face": "(111)", "cells_in_the_ending": 1, "outer_planes_before_relaxing": "Pd₃Sn, Pd₃Sn at 2.3 Å", "note": "The lattice lengths are the unstrained crystal's, and the bare levels the strained film's.", "bare_work_function_eV": 4.82}, "fit": "4 cells of Pd₃Sn(111) on 13 of Ti₅Al₂C₃(0001), with [01-1] along [52-70], in 105.5 Å² and 210 atoms; the film is strained by −2.3% and −2.3% in the plane and +2.1% along its normal", "values": {"work_of_separation_J_per_m2": 4.19, "shortest_distance_across_A": 2.46, "contact_potential_eV": -0.01}, "standard_errors": {}, "definitions": {"work_of_separation_J_per_m2": "The energy to part the interface into two relaxed slabs, with the film still strained.", "shortest_distance_across_A": "The shortest distance between an atom of the substrate and one of the film.", "contact_potential_eV": "The film's work function less the substrate's, on the bare faces that join."}, "search": ["the learned potential PET-MAD, with D3's dispersion, relaxed 48 placings of 3 pairs of endings, and has a work of separation of 4.55 J/m² for this one", "Ti₅Al₂C₃ ends, before relaxing and in one cell of its face, in Ti, C at 1.1 Å, Ti at 2.4 Å", "Pd₃Sn ends, before relaxing and in one cell of its face, in Pd₃Sn, Pd₃Sn at 2.3 Å"], "other_endings": ["in the same DFT with Ti₅Al₂C₃ ending in Al, Ti at 2.3 Å, which ranks 1.06 J/m² behind: contact potential +0.52 eV and work of separation 3.14 J/m² (its joined cell's furthest atom, of Al, moved 0.87 Å)", "in the same DFT with Ti₅Al₂C₃ ending in Al, Ti at 2.3 Å, which ranks 1.06 J/m² behind: contact potential +0.44 eV and work of separation 3.17 J/m² (its joined cell's furthest atom, of Al, moved 0.89 Å)"], "bonding": "shortest distance across 2.46 Å (Pd–Ti, the film's atom first); contacts within 1.17 times their covalent radii and 0.7 Å of both atoms' shortest: Pd–Ti 25.6 per nm² at 2.46–3.28 Å, Sn–Ti 5.7 per nm² at 2.82–3.03 Å", "structure": {"cell_A": [[-3.061, 10.603, 0.0], [-7.652, -7.953, 0.0], [0.0, 0.0, 40.32]], "symbols": "Al Ti C Ti Al Ti C Ti C Ti Al Ti C Ti Al Ti C Ti C Ti Al Ti C Ti Al Ti C Ti C Ti Al Ti C Ti Al Ti C Ti C Ti Al Ti C Ti Al Ti C Ti C Ti Al Ti C Ti Al Ti C Ti C Ti Al Ti C Ti Al Ti C Ti C Ti Al Ti C Ti Al Ti C Ti C Ti Al Ti C Ti Al Ti C Ti C Ti Al Ti C Ti Al Ti C Ti C Ti Al Ti C Ti Al Ti C Ti C Ti Al Ti C Ti Al Ti C Ti C Ti Al Ti C Ti Al Ti C Ti C Ti Pd Pd Pd Sn Pd Pd Pd Sn Pd Pd Pd Sn Pd Pd Pd Sn Pd Pd Pd Sn Pd Pd Pd Sn Pd Pd Pd Sn Pd Pd Pd Sn Pd Pd Pd Sn Pd Pd Pd Sn Pd Pd Pd Sn Pd Pd Pd Sn Pd Pd Pd Sn Pd Pd Pd Sn Pd Pd Pd Sn Pd Pd Pd Sn Pd Pd Pd Sn Pd Pd Pd Sn Pd Pd Pd Sn Pd Pd Pd Sn", "substrate_atoms": 130, "positions_from_the_learned_potential_A": [[-4.59, -4.42, 7.33], [-6.12, -5.3, 9.56], [-6.12, -3.54, 10.73], [-4.59, -4.42, 11.87], [-6.12, -5.3, 14.12], [-4.59, -4.42, 16.4], [-6.12, -3.54, 17.47], [-6.13, -5.31, 18.75], [-4.59, -4.41, 20.04], [-6.11, -3.54, 21.14], [-6.12, -1.77, 7.33], [-7.65, -2.65, 9.56], [-7.65, -0.88, 10.73], [-6.12, -1.77, 11.87], [-7.65, -2.65, 14.12], [-6.12, -1.77, 16.4], [-7.65, -0.88, 17.48], [-7.64, -2.65, 18.76], [-6.08, -1.77, 20.08], [-7.61, -0.9, 21.13], [-7.65, 0.88, 7.33], [-9.18, -0.0, 9.56], [-9.18, 1.77, 10.73], [-7.65, 0.88, 11.87], [-9.18, 0.0, 14.12], [-7.65, 0.88, 16.4], [-9.18, 1.76, 17.48], [-9.18, -0.0, 18.76], [-7.66, 0.88, 20.11], [-9.23, 1.74, 21.14], [-3.06, -1.77, 7.33], [-4.59, -2.65, 9.56], [-4.59, -0.88, 10.73], [-3.06, -1.77, 11.87], [-4.59, -2.65, 14.12], [-3.06, -1.77, 16.4], [-4.59, -0.88, 17.47], [-4.59, -2.65, 18.76], [-3.06, -1.77, 20.04], [-4.52, -0.84, 21.09], [-4.59, 0.88, 7.33], [-6.12, -0.0, 9.56], [-6.12, 1.77, 10.73], [-4.59, 0.88, 11.87], [-6.12, 0.0, 14.12], [-4.59, 0.88, 16.4], [-6.12, 1.77, 17.48], [-6.12, 0.01, 18.76], [-4.6, 0.92, 20.08], [-6.13, 1.81, 21.13], [-6.12, 3.53, 7.33], [-7.65, 2.65, 9.56], [-7.65, 4.42, 10.73], [-6.12, 3.53, 11.87], [-7.65, 2.65, 14.12], [-6.12, 3.53, 16.4], [-7.65, 4.41, 17.47], [-7.66, 2.65, 18.77], [-6.14, 3.57, 20.08], [-7.72, 4.46, 21.1], [-1.52, 0.88, 7.33], [-3.06, -0.0, 9.56], [-3.06, 1.77, 10.73], [-1.53, 0.88, 11.87], [-3.06, 0.0, 14.12], [-1.53, 0.88, 16.4], [-3.06, 1.77, 17.47], [-3.07, 0.01, 18.75], [-1.55, 0.88, 20.06], [-3.06, 1.8, 21.14], [-3.06, 3.53, 7.33], [-4.59, 2.65, 9.56], [-4.59, 4.42, 10.73], [-3.06, 3.53, 11.87], [-4.59, 2.65, 14.12], [-3.06, 3.53, 16.4], [-4.59, 4.42, 17.47], [-4.6, 2.67, 18.76], [-3.06, 3.55, 20.06], [-4.59, 4.43, 21.14], [-4.59, 6.18, 7.33], [-6.12, 5.3, 9.56], [-6.12, 7.07, 10.73], [-4.59, 6.18, 11.87], [-6.12, 5.3, 14.12], [-4.59, 6.19, 16.4], [-6.12, 7.07, 17.47], [-6.12, 5.3, 18.76], [-4.6, 6.18, 20.04], [-6.12, 7.07, 21.12], [-9.18, 3.53, 7.33], [-10.71, 2.65, 9.56], [-7.65, -6.19, 10.73], [-9.18, 3.53, 11.87], [-10.71, 2.65, 14.12], [-9.18, 3.53, 16.4], [-7.66, -6.19, 17.48], [-0.01, -0.01, 18.76], [-9.21, 3.51, 20.08], [-7.68, -6.2, 21.13], [-7.65, -4.42, 7.33], [-1.53, 2.65, 9.56], [-1.53, 4.42, 10.73], [-7.65, -4.42, 11.87], [-1.53, 2.65, 14.12], [-7.65, -4.42, 16.4], [-1.52, 4.42, 17.48], [-1.53, 2.65, 18.76], [-7.63, -4.43, 20.06], [-1.5, 4.4, 21.14], [-9.18, -1.77, 7.33], [-3.06, 5.3, 9.56], [-3.06, 7.07, 10.73], [-9.18, -1.77, 11.87], [-3.06, 5.3, 14.12], [-9.18, -1.77, 16.4], [-3.06, 7.07, 17.47], [-3.05, 5.3, 18.75], [-9.15, -1.78, 20.08], [-3.07, 6.99, 21.1], [-3.06, 8.83, 7.33], [-4.59, 7.95, 9.56], [-1.53, -0.88, 10.73], [-3.06, 8.84, 11.87], [-4.59, 7.95, 14.12], [-3.06, 8.84, 16.4], [-1.53, -0.89, 17.47], [-4.59, 7.95, 18.76], [-3.08, 8.8, 20.08], [-1.55, -0.88, 21.14], [-3.03, 2.19, 32.84], [-5.72, 2.85, 32.85], [-4.95, 0.2, 32.84], [-7.63, 0.87, 32.99], [-6.11, 1.3, 30.56], [-3.41, 0.64, 30.55], [-4.19, 3.3, 30.55], [-1.51, 2.63, 30.57], [-9.16, 0.42, 28.23], [-6.48, -0.24, 28.23], [-7.25, 2.41, 28.23], [-4.57, 1.75, 28.23], [-3.03, 2.16, 25.85], [-5.7, 2.82, 25.88], [-4.92, 0.17, 25.92], [-7.63, 0.86, 25.92], [-6.05, 1.13, 23.54], [-3.4, 0.53, 23.41], [-4.18, 3.15, 23.41], [-5.44, -1.44, 23.68], [-8.39, 3.52, 32.84], [-8.01, -6.42, 32.85], [-10.31, 1.53, 32.84], [-2.27, -0.46, 32.99], [-0.75, -0.02, 30.56], [-8.77, 1.96, 30.55], [-6.48, -5.98, 30.55], [-6.86, 3.96, 30.57], [-3.8, -0.9, 28.23], [-4.19, 9.04, 28.23], [-1.89, 1.08, 28.23], [-9.92, 3.07, 28.23], [-8.39, 3.56, 25.92], [-7.99, -6.4, 25.85], [-10.29, 1.56, 25.88], [-2.25, -0.46, 25.87], [-0.61, 0.07, 23.41], [-8.63, 2.09, 23.54], [-6.39, -5.91, 23.41], [-3.08, 8.07, 23.68], [-4.56, 7.49, 32.84], [-4.19, -2.45, 32.85], [-6.48, 5.5, 32.84], [-6.1, -4.44, 32.99], [-4.58, -4.0, 30.56], [-4.94, 5.94, 30.55], [-2.66, -2.0, 30.55], [-3.04, 7.93, 30.57], [-7.63, -4.88, 28.23], [-8.01, 5.06, 28.23], [-5.72, -2.89, 28.23], [-6.1, 7.05, 28.23], [-4.59, 7.51, 25.87], [-4.19, -2.47, 25.86], [-6.46, 5.51, 25.86], [-6.11, -4.42, 25.87], [-4.55, -3.98, 23.39], [-4.98, 5.97, 23.39], [-2.66, -2.03, 23.4], [-6.73, 3.93, 23.67], [-6.86, -1.78, 32.84], [-9.54, -1.12, 32.85], [-8.78, -3.78, 32.84], [-3.8, 4.84, 32.99], [-2.28, 5.28, 30.56], [-7.24, -3.34, 30.55], [-8.01, -0.68, 30.55], [-5.33, -1.34, 30.57], [-5.33, 4.4, 28.23], [-2.65, 3.74, 28.23], [-3.42, 6.39, 28.23], [-8.39, -2.23, 28.23], [-6.9, -1.79, 25.89], [-9.58, -1.14, 25.92], [-8.81, -3.77, 25.85], [-3.81, 4.82, 25.87], [-2.39, 5.34, 23.42], [-7.39, -3.27, 23.41], [-8.19, -0.62, 23.55], [-1.51, 2.63, 23.58]], "relaxed_positions_A": [[-4.59, -4.42, 7.33], [-6.12, -5.3, 9.56], [-6.12, -3.54, 10.73], [-4.59, -4.42, 11.87], [-6.12, -5.3, 14.12], [-4.59, -4.42, 16.4], [-6.12, -3.53, 17.48], [-6.13, -5.3, 18.75], [-4.59, -4.41, 20.04], [-6.12, -3.55, 21.13], [-6.12, -1.77, 7.33], [-7.65, -2.65, 9.56], [-7.65, -0.88, 10.73], [-6.12, -1.77, 11.87], [-7.65, -2.65, 14.12], [-6.12, -1.77, 16.4], [-7.65, -0.88, 17.48], [-7.64, -2.65, 18.77], [-6.09, -1.76, 20.08], [-7.62, -0.9, 21.14], [-7.65, 0.88, 7.33], [-9.18, -0.0, 9.56], [-9.18, 1.77, 10.73], [-7.65, 0.88, 11.87], [-9.18, 0.0, 14.12], [-7.65, 0.88, 16.4], [-9.18, 1.77, 17.48], [-9.18, -0.0, 18.77], [-7.65, 0.88, 20.08], [-9.21, 1.76, 21.14], [-3.06, -1.77, 7.33], [-4.59, -2.65, 9.56], [-4.59, -0.88, 10.73], [-3.06, -1.77, 11.87], [-4.59, -2.65, 14.12], [-3.06, -1.77, 16.4], [-4.59, -0.88, 17.48], [-4.59, -2.65, 18.76], [-3.06, -1.77, 20.04], [-4.53, -0.85, 21.1], [-4.59, 0.88, 7.33], [-6.12, -0.0, 9.56], [-6.12, 1.77, 10.73], [-4.59, 0.88, 11.87], [-6.12, 0.0, 14.12], [-4.59, 0.88, 16.4], [-6.12, 1.77, 17.48], [-6.12, 0.01, 18.77], [-4.59, 0.91, 20.07], [-6.12, 1.8, 21.14], [-6.12, 3.53, 7.33], [-7.65, 2.65, 9.56], [-7.65, 4.42, 10.73], [-6.12, 3.53, 11.87], [-7.65, 2.65, 14.12], [-6.12, 3.53, 16.4], [-7.65, 4.42, 17.47], [-7.66, 2.65, 18.77], [-6.13, 3.56, 20.08], [-7.7, 4.46, 21.1], [-1.52, 0.88, 7.33], [-3.06, -0.0, 9.56], [-3.06, 1.77, 10.73], [-1.53, 0.88, 11.87], [-3.06, 0.0, 14.12], [-1.53, 0.88, 16.4], [-3.06, 1.77, 17.48], [-3.06, 0.01, 18.75], [-1.54, 0.88, 20.05], [-3.06, 1.79, 21.14], [-3.06, 3.53, 7.33], [-4.59, 2.65, 9.56], [-4.59, 4.42, 10.73], [-3.06, 3.53, 11.87], [-4.59, 2.65, 14.12], [-3.06, 3.53, 16.4], [-4.59, 4.42, 17.48], [-4.59, 2.66, 18.77], [-3.06, 3.55, 20.05], [-4.58, 4.43, 21.14], [-4.59, 6.18, 7.33], [-6.12, 5.3, 9.56], [-6.12, 7.07, 10.73], [-4.59, 6.18, 11.87], [-6.12, 5.3, 14.12], [-4.59, 6.19, 16.4], [-6.12, 7.07, 17.47], [-6.12, 5.31, 18.76], [-4.59, 6.18, 20.04], [-6.12, 7.07, 21.15], [-9.18, 3.53, 7.33], [-10.71, 2.65, 9.56], [-7.65, -6.19, 10.73], [-9.18, 3.53, 11.87], [-10.71, 2.65, 14.12], [-9.18, 3.53, 16.4], [-7.65, -6.19, 17.48], [-0.01, -0.01, 18.77], [-9.2, 3.53, 20.07], [-7.67, -6.19, 21.14], [-7.65, -4.42, 7.33], [-1.53, 2.65, 9.56], [-1.53, 4.42, 10.73], [-7.65, -4.42, 11.87], [-1.53, 2.65, 14.12], [-7.65, -4.42, 16.4], [-1.53, 4.42, 17.48], [-1.53, 2.65, 18.76], [-7.64, -4.42, 20.05], [-1.51, 4.41, 21.14], [-9.18, -1.77, 7.33], [-3.06, 5.3, 9.56], [-3.06, 7.07, 10.73], [-9.18, -1.77, 11.87], [-3.06, 5.3, 14.12], [-9.18, -1.77, 16.4], [-3.06, 7.07, 17.48], [-3.05, 5.3, 18.75], [-9.16, -1.78, 20.07], [-3.07, 7.0, 21.1], [-3.06, 8.83, 7.33], [-4.59, 7.95, 9.56], [-1.53, -0.88, 10.73], [-3.06, 8.84, 11.87], [-4.59, 7.95, 14.12], [-3.06, 8.84, 16.4], [-1.53, -0.88, 17.48], [-4.59, 7.95, 18.76], [-3.07, 8.81, 20.08], [-1.54, -0.87, 21.14], [-3.04, 2.19, 32.87], [-5.72, 2.85, 32.88], [-4.95, 0.2, 32.88], [-7.63, 0.86, 33.02], [-6.11, 1.3, 30.59], [-3.42, 0.64, 30.59], [-4.19, 3.3, 30.59], [-1.51, 2.63, 30.61], [-9.16, 0.42, 28.26], [-6.49, -0.24, 28.26], [-7.25, 2.41, 28.26], [-4.57, 1.74, 28.26], [-3.04, 2.16, 25.86], [-5.71, 2.82, 25.9], [-4.93, 0.18, 25.94], [-7.63, 0.86, 25.95], [-6.06, 1.11, 23.51], [-3.39, 0.53, 23.39], [-4.17, 3.15, 23.38], [-5.42, -1.45, 23.72], [-8.4, 3.51, 32.87], [-8.02, -6.43, 32.88], [-10.31, 1.52, 32.88], [-2.28, -0.46, 33.02], [-0.76, -0.03, 30.59], [-8.78, 1.96, 30.59], [-6.49, -5.98, 30.59], [-6.87, 3.95, 30.61], [-3.81, -0.91, 28.26], [-4.19, 9.03, 28.26], [-1.89, 1.08, 28.26], [-9.93, 3.07, 28.26], [-8.4, 3.55, 25.93], [-8.01, -6.42, 25.86], [-10.29, 1.55, 25.9], [-2.26, -0.46, 25.91], [-0.62, 0.07, 23.38], [-8.63, 2.09, 23.51], [-6.39, -5.91, 23.39], [-3.09, 8.07, 23.72], [-4.57, 7.49, 32.87], [-4.19, -2.45, 32.88], [-6.49, 5.5, 32.88], [-6.1, -4.44, 33.02], [-4.58, -4.0, 30.59], [-4.95, 5.94, 30.59], [-2.66, -2.0, 30.59], [-3.04, 7.93, 30.61], [-7.63, -4.88, 28.26], [-8.02, 5.06, 28.26], [-5.72, -2.89, 28.26], [-6.1, 7.05, 28.26], [-4.59, 7.49, 25.88], [-4.19, -2.48, 25.89], [-6.47, 5.51, 25.88], [-6.12, -4.43, 25.91], [-4.54, -3.99, 23.38], [-4.98, 5.98, 23.39], [-2.67, -2.03, 23.39], [-6.73, 3.94, 23.7], [-6.86, -1.79, 32.87], [-9.55, -1.13, 32.88], [-8.78, -3.78, 32.88], [-3.81, 4.84, 33.02], [-2.29, 5.28, 30.59], [-7.25, -3.34, 30.59], [-8.02, -0.68, 30.59], [-5.34, -1.35, 30.61], [-5.34, 4.4, 28.26], [-2.66, 3.73, 28.26], [-3.42, 6.38, 28.26], [-8.4, -2.23, 28.26], [-6.9, -1.79, 25.9], [-9.58, -1.15, 25.94], [-8.8, -3.78, 25.86], [-3.82, 4.81, 25.91], [-2.4, 5.33, 23.4], [-7.39, -3.27, 23.38], [-8.2, -0.62, 23.52], [-1.51, 2.64, 23.6]], "largest_force_eV_per_A": 0.012}, "run_times": ["structure search with the learned potential PET-MAD and D3 (210 atoms): 367 s on 16 vCPUs (AMD EPYC).", "r²SCAN+rVV10 relaxation of a slab in our DFT code, 7 runs (80 to 210 atoms): 113 to 1,342 s each on 16 vCPUs (AMD EPYC, Intel Xeon).", "r²SCAN+rVV10 single point of a slab in our DFT code, 3 runs (210 atoms): 341 to 1,153 s each on 60 vCPUs (AMD EPYC, Intel Xeon).", "r²SCAN+rVV10 single point of a slab in our DFT code, 4 runs (80 to 130 atoms): 86 to 245 s each on 16 vCPUs (AMD EPYC, Intel Xeon)."]}